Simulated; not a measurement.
{"formula": "Ba2Cu3O5", "space_group": "Cmmm", "property": "band gap and magnetic moments under pressure", "method": {"name": "r²SCAN, from cells of slightly less and more volume with the shape and atoms relaxed, at 0 K", "program": "dft", "known_error": "In our tests of r²SCAN on nine mostly stiff crystals without moments, the gap's dE/d ln V was on average 1.0 eV from the measured one and its dE/dP 7 meV per GPa, though a soft crystal's error per GPa can be many times that, and those tests say nothing of a magnet's slopes."}, "notes": ["The remaining notes are on the crystal's structure and ground state.", "r²SCAN can choose the wrong magnetic order, or give one to a crystal that really has none."], "caution": "Some of these results are doubtful; see the notes after them.", "values": {"gap_slope_with_pressure_meV_per_GPa": 3.4, "gap_slope_with_log_volume_eV": -0.34, "least_direct_gap_slope_with_log_volume_eV": -0.56, "log_moment_slope_with_log_volume": 0.11, "hydrostatic_bulk_modulus_GPa": 98.4}, "structure": {"cell": {"a": 3.975, "b": 19.5, "c": 3.856}, "sites": [["Ba", "4i", 0, 0.1032, 0], ["Cu", "2c", 0.5, 0, 0.5], ["Cu", "4j", 0, 0.3017, 0.5], ["O", "2d", 0, 0, 0.5], ["O", "4j", 0, 0.2054, 0.5], ["O", "4j", 0, 0.3999, 0.5]], "relaxed_in": "r²SCAN", "starting_structure": "a calculated one from the Alexandria database"}, "ground_state": {"method": "r²SCAN", "program": "dft", "energy_above_hull_meV_per_atom": 29, "band_gap_eV": 0.56, "magnetic_order": "antiferromagnetic"}, "notes_on_the_results": {"notes": ["With 2% less and more volume (steps of 0.02 in ln V), and the shape and atoms relaxed, in the same magnetic order, the pressure changes by +2.05 and −1.88 GPa, which is a bulk modulus of 98.4 GPa. Each 1% of volume changes a by 0.24%, b by 0.17% and c by 0.59%.", "The r²SCAN gap changes by +7 meV when squeezed and by −7 meV when stretched, so dE/d ln V is −0.34 eV and dE/dP is 3.4 meV per GPa.", "The least direct gap changes by +11 meV when squeezed and by −11 meV when stretched, so its dE/d ln V is −0.56 eV and its dE/dP is 5.7 meV per GPa.", "The integral of the spin density's size, which is 0.21 μB per atom, changes by −0.23% when squeezed and by +0.20% when stretched, so d ln m/d ln V is 0.11.", "A slope of under 1 eV in the volume is within the method's error, so even its sign is unsure.", "The remaining notes are on the crystal's structure and ground state.", "Learned potentials relaxed some other structures of this formula and put them higher, and DFT didn't calculate them, so one may still be lower.", "Without a U, the gap in r²SCAN of a compound with moments on an open d shell can be several times too narrow."]}, "run_times": {"this_property": ["r²SCAN relaxation in a fixed cell, 7 runs (20 atoms, 120 k-points, spin-polarised): from 25 s (2 steps) to 37 s (4 steps) on 16 vCPUs (AMD EPYC), summing to 3.6 min.", "r²SCAN single point with band energies, 3 runs (20 atoms, 120 k-points, spin-polarised): from 21 s (bands at 55 k-points) to 32 s (bands at 57 k-points) on 16 vCPUs (AMD EPYC), summing to 83 s.", "Together these used 79 vCPU-minutes."]}}